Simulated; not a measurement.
{"title": "Later ligand exchange, on hydroxylated monoclinic HfO₂(001), with 7.6 bridging OH per nm²: first Zr(NMe₂)₄ binds at O–H and loses NMe₂ as HNMe₂; then the grafted group loses NMe₂ as HNMe₂ to another O–H; and in this step the grafted group loses NMe₂ as HNMe₂ to another O–H", "sort": "later ligand exchange", "process": "Steps of this sort occur in a precursor's half-cycle of atomic layer deposition. These molecules and this surface are one of many combinations that were calculated for comparison, and need not be a working process.", "equation": "O–H* + (O)₂Zr(NMe₂)₂* → (O)₃Zr(NMe₂)* + HNMe₂", "notation": "A star marks what is bound to the surface. The atoms before a grafted atom count the surface's hydrogens that its ligands have taken, and it may be bonded to more. NMe₂ is dimethylamido.", "surface": "hydroxylated monoclinic HfO₂(001), with 7.6 bridging OH per nm², carrying the product of O–H* + Zr(NMe₂)₄ → O–Zr(NMe₂)₃* + HNMe₂, and then of O–H* + O–Zr(NMe₂)₃* → (O)₂Zr(NMe₂)₂* + HNMe₂. Its Zr atom is bonded to three O of the face's own", "molecules": ["Zr(NMe₂)₄, tetrakis(dimethylamido)zirconium (TDMAZ)", "HNMe₂, dimethylamine"], "series": [{"series": "on several surfaces: first Zr(NMe₂)₄ binds at X–H and loses NMe₂ as HNMe₂; then the grafted group loses NMe₂ as HNMe₂ to another X–H; and in this step the grafted group loses NMe₂ as HNMe₂ to another X–H", "what_changes": "the surface", "here": "hydroxylated monoclinic HfO₂(001), with 7.6 bridging OH per nm²"}, {"series": "on hydroxylated monoclinic HfO₂(001), with 7.6 bridging OH per nm²: first M(NMe₂)₄ binds at O–H and loses NMe₂ as HNMe₂; then the grafted group loses NMe₂ as HNMe₂ to another O–H; and in this step the grafted group loses NMe₂ as HNMe₂ to another O–H", "what_changes": "the central atom M", "here": "Zr"}, {"series": "on hydroxylated monoclinic HfO₂(001), with 7.6 bridging OH per nm²: first ZrL₄ binds at O–H and loses L as HL; then the grafted group loses L as HL to another O–H; and in this step the grafted group loses L as HL to another O–H", "what_changes": "the ligand L", "here": "NMe₂"}, {"series": "on hydroxylated monoclinic HfO₂(001), with 7.6 bridging OH per nm²: first a precursor of Zr binds at O–H and loses NMe₂ as HNMe₂; then the grafted group loses NMe₂ as HNMe₂ to another O–H; and in this step the grafted group loses NMe₂ as HNMe₂ to another O–H", "what_changes": "the rest of the precursor", "here": "Zr(NMe₂)₄"}, {"series": "on hydroxylated monoclinic HfO₂(001), with 7.6 bridging OH per nm²: Zr(NMe₂)₄ loses one NMe₂ after another, the first as it arrives from the gas", "what_changes": "the number of ligands already lost", "here": 2}], "method": {"slab": "The slab was cut from the bulk crystal, with 4 trilayers, of which the lowest is held. Water was split on it, at places that were sought with the learned potential PET-MAD and ranked in r²SCAN+rVV10. Its back has the same ending, which is held too. The cell has r²SCAN+rVV10's own lattice constants. For this record DFT relaxed all but the 36 held atoms of the slab's 137 (Hf₃₂ZrC₄H₂₆N₂O₇₂), in a periodic cell of 10.18 by 10.37 Å at 90° (1.06 nm²) that is 27.5 Å high. Any DFT that went into making the slab beforehand, as for its lattice constants, was done in our DFT code, another plane-wave PAW code.", "dft": "Plane-wave PAW DFT in VASP 6.6.1, with a cutoff of 500 eV, the Γ point alone, Gaussian smearing of 0.01 eV and a dipole correction. Each gas is one molecule in a box, at the same cutoff. The PAW datasets are VASP's C_GW_new, H_GW, Hf_sv_GW, N_GW_new, O_GW_new and Zr_sv_GW, whose projectors are applied in real space on slabs. Structures were converged on r²SCAN+rVV10's own forces, to 0.03 eV/Å unless a doubt says otherwise, by our optimiser, in which a learned potential only chooses the next point. Each energy is then a single point from a fresh start, with its total moment held at a whole number. Where a closed shell on a slab had orbitals that polarise easily, or a narrow gap, a start with opposed moments was tried too, and a triplet if that won, if the gap was narrow or, in r²SCAN+rVV10, if one atom had filled and empty levels close together. A molecule with a small gap was tried at other total moments. Other methods began from r²SCAN+rVV10's moments, and on a slab kept an open shell's total. The lowest state is given, and that search can miss a lower one. The values in HSE06-D3(BJ), rev-vdW-DF2 and RPBE are such single points on r²SCAN+rVV10's structures, and not those methods' own minima or saddles. RPBE has no dispersion term, so can put a state that dispersion binds, as it does a large adsorbed molecule, far too high. Short launches in RPBE start each run, seed its spins, and print the charges of r²SCAN+rVV10's orbitals, which they then hold still. Their energies and forces, of which VASP can warn, aren't used.", "search": "Paths were searched with the potential PET-MAD (PET-MAD-S 1.6, learned from r²SCAN without spin), with D3(BJ) added. From 26 choices of reacting atoms it relaxed 256 poses with the bonds half made, tried to climb from 35 of them to saddles, and drove the bonds from 20 other starts, and found 48 paths, repeats included. The choices were of these sorts: at an OH bonded to two Hf, with that group's own hydrogen; at an OH bonded to two Hf, with the proton of a neighbour, an OH bonded to two Hf; at an O atom bonded to three Hf, with the proton of a neighbour, an OH bonded to two Hf; at an O atom bonded to two Hf, with the proton of a neighbour, an OH bonded to two Hf; with the proton of an OH bonded to two Hf, the Zr keeping the bonds that it has. A second learned potential made 189 further searches for saddles. The path that is given began as the second potential's proposal. 10 of the lowest paths were then tried in DFT. The record gives one that runs downhill from the gas if there is one, and otherwise the lowest, preferring those without side reactions. Each saddle has a negative curvature in DFT, and was followed down on both sides. A lower path, or another reaction altogether, may exist.", "zero_point_terms": "They are harmonic, from the vibrations of 18 atoms at and around the reacting bonds, with all the others held. Each is for r²SCAN+rVV10's own states, and needn't suit a method whose value is between others. DFT's are from central differences of 0.03 Å, which soften the turning of an X–H, so that a free H₂'s or HF's reads up to about 200i cm⁻¹. "}, "known_errors": ["This sort of step missed our check against measurements. Against 4 measured apparent activation energies, of silanes with silica's OH and of water with Al–CH₃, with zero-point terms added, r²SCAN+rVV10 was off by 0.27 eV on average (31% of their mean size), and too low in 2. On the same structures the error was 0.26 eV (30%) in HSE06-D3(BJ), 0.28 eV (33%) in rev-vdW-DF2, 0.48 eV (56%) in RPBE. Of 5 differences over 0.3 eV between those cases, r²SCAN+rVV10 had the right sign in 3, and was off by 0.45 eV (55%) on average. One reference was measured in supercritical CO₂, and one is our slope through two measured rates. No barrier of a metal precursor, or on a nitride, was checked. As a rough test of energies, one molecule's ligand exchanges in r²SCAN+rVV10 released this share of a whole cycle's measured heat, which includes the film's condensation: 72% for Al₂O₃. These checks, and any counts of repeated searches, are from calculations in our DFT code, another code. On our DFT code's structures for 81 cases, VASP's barriers and energies differed from that code's by a mean 0.016 eV in r²SCAN+rVV10 (1.4% of their mean size), by 0.009 eV or less in HSE06-D3(BJ) and RPBE (under 1%), and by 0.031 eV in rev-vdW-DF2 (3%). In the 38 quickest of 64 cases that were repeated whole, r²SCAN+rVV10's values differed by a median 0.013 eV (1%). But three of those searches ended with another path or site, and had values up to fourfold, or 1.5 eV, apart.", "In 97 random steps of this kind, searched with one potential, a second search with twice the tries found a path more than 0.1 eV lower, or one with no barrier, in 16, where barriers averaged 0.9 eV. Three slower ones hadn't ended, and neither search can find a mechanism that wasn't among its routes.", "In our DFT code, a finer k-mesh moved barriers and reaction energies by under 0.01 eV on average (under 1%), and by 0.17 eV at most.", "Energies are electronic ones, extrapolated to no smearing, with no zero-point, thermal or entropy terms and no spin–orbit coupling. They hold for this slab and coverage, and the slab's size wasn't varied for this case."], "doubts": ["Some of these results are doubtful; see the notes after them."], "reacting_bonds": {"site_and_mechanism": "at an OH bonded to two Hf, with that group's own hydrogen", "bonds_to_form": ["H118–N130", "Zr119–O115"], "bonds_to_break": ["O115–H118"], "bonds_free_to_break_or_stay": ["Hf100–N130", "Zr119–N130"]}, "outcome": "One saddle was found on the path. The path's largest rise is from the path's end to the products apart.", "values": [{"quantity": "barrier", "definition": "The energy of the saddle less that of the surface before the step. The path itself starts 0.29 eV above the latter, and no barrier between those two was calculated.", "eV": {"r²SCAN+rVV10": 0.81, "HSE06-D3(BJ)": 0.77, "rev-vdW-DF2": 0.64, "RPBE": 0.2}, "agreement": "The slab's 3 methods with dispersion span 0.17 eV, or 21% of r²SCAN+rVV10's value.", "zero_point_term_to_add_eV": {"r²SCAN+rVV10": -0.12}}, {"quantity": "reverse barrier", "definition": "The energy of the saddle less that of the path's end.", "eV": {"r²SCAN+rVV10": 1.14, "HSE06-D3(BJ)": 1.17, "rev-vdW-DF2": 1.14, "RPBE": 1.34}, "agreement": "The slab's 3 methods with dispersion span 0.03 eV, or 3% of r²SCAN+rVV10's value.", "zero_point_term_to_add_eV": {"r²SCAN+rVV10": -0.17}}, {"quantity": "largest rise", "definition": "Each method's own largest rise from one state to a later one, between the reactants and the products, among the states that it calculated. In r²SCAN+rVV10 it's from the path's end to the products apart.", "eV": {"r²SCAN+rVV10": 1.2, "HSE06-D3(BJ)": 1.18, "rev-vdW-DF2": 1.08, "RPBE": 0.22}, "agreement": "The slab's 3 methods with dispersion span 0.12 eV, or 10% of r²SCAN+rVV10's value.", "zero_point_term_to_add_eV": {"r²SCAN+rVV10": -0.08}}, {"quantity": "reaction energy", "definition": "The energy of the products apart less that of the surface before the step. It's negative where the step releases energy. The surface after was relaxed from this path's end, and may not be in its lowest form.", "eV": {"r²SCAN+rVV10": 0.87, "HSE06-D3(BJ)": 0.78, "rev-vdW-DF2": 0.59, "RPBE": -0.92}, "agreement": "The slab's 3 methods with dispersion agree on the sign, and span 0.28 eV, or 32% of r²SCAN+rVV10's value. RPBE, without dispersion, has the opposite sign to r²SCAN+rVV10.", "zero_point_term_to_add_eV": {"r²SCAN+rVV10": -0.03}}, {"quantity": "reaction energy before anything leaves", "definition": "The energy of the path's end less that of the surface before the step.", "eV": {"r²SCAN+rVV10": -0.33, "HSE06-D3(BJ)": -0.4, "rev-vdW-DF2": -0.49, "RPBE": -1.13}, "agreement": "The slab's 3 methods with dispersion agree on the sign, and span 0.16 eV, or 48% of r²SCAN+rVV10's value. RPBE, without dispersion, has the same sign as r²SCAN+rVV10.", "zero_point_term_to_add_eV": {"r²SCAN+rVV10": 0.05}}, {"quantity": "desorption energy of what leaves", "definition": "The energy of the products apart less that of the path's end. It includes the surface's relaxation afterwards, and no barrier to it was searched for.", "eV": {"r²SCAN+rVV10": 1.2, "HSE06-D3(BJ)": 1.18, "rev-vdW-DF2": 1.08, "RPBE": 0.22}, "agreement": "The slab's 3 methods with dispersion agree on the sign, and span 0.12 eV, or 10% of r²SCAN+rVV10's value. RPBE, without dispersion, has the same sign as r²SCAN+rVV10.", "zero_point_term_to_add_eV": {"r²SCAN+rVV10": -0.08}}], "rate_constants": {"about": "log₁₀ of rates in s⁻¹ over one saddle at one site, by harmonic transition-state theory. Each takes its method's energies, and r²SCAN+rVV10's quantum vibrations of the atoms that the zero-point terms cover, with those under 50 cm⁻¹ raised to that. The spread is that of the methods with dispersion. It isn't the whole error, since tunnelling, other paths, anharmonic motion and the other atoms' entropy are left out. None is given where a barrier is too low for the theory, or from a molecule that the method binds by under 3kT. They haven't been checked against measurements, and aren't rates of growth or etching.", "tables": [{"of": "From the surface before the step over the saddle. Another stretch of the step rises by more than this barrier, so the whole step can be slower.", "rates": [{"celsius": 100, "log10_per_second": {"r²SCAN+rVV10": 4.0, "HSE06-D3(BJ)": 4.7, "rev-vdW-DF2": 6.4, "RPBE": null}, "spread_in_decades": 2.4}, {"celsius": 200, "log10_per_second": {"r²SCAN+rVV10": 6.1, "HSE06-D3(BJ)": 6.6, "rev-vdW-DF2": 7.9, "RPBE": null}, "spread_in_decades": 1.8}, {"celsius": 300, "log10_per_second": {"r²SCAN+rVV10": 7.4, "HSE06-D3(BJ)": 7.8, "rev-vdW-DF2": 8.9, "RPBE": null}, "spread_in_decades": 1.5}, {"celsius": 400, "log10_per_second": {"r²SCAN+rVV10": 8.4, "HSE06-D3(BJ)": 8.7, "rev-vdW-DF2": 9.7, "RPBE": null}, "spread_in_decades": 1.3}]}, {"of": "Backwards from the path's end over the saddle. The molecule can desorb instead, so this doesn't rank gases by how readily they react.", "rates": [{"celsius": 100, "log10_per_second": {"r²SCAN+rVV10": -0.1, "HSE06-D3(BJ)": -0.5, "rev-vdW-DF2": -0.1, "RPBE": -2.8}, "spread_in_decades": 0.4}, {"celsius": 200, "log10_per_second": {"r²SCAN+rVV10": 2.7, "HSE06-D3(BJ)": 2.4, "rev-vdW-DF2": 2.7, "RPBE": 0.6}, "spread_in_decades": 0.3}, {"celsius": 300, "log10_per_second": {"r²SCAN+rVV10": 4.6, "HSE06-D3(BJ)": 4.3, "rev-vdW-DF2": 4.6, "RPBE": null}, "spread_in_decades": 0.3}, {"celsius": 400, "log10_per_second": {"r²SCAN+rVV10": 5.9, "HSE06-D3(BJ)": 5.6, "rev-vdW-DF2": 5.9, "RPBE": null}, "spread_in_decades": 0.3}]}]}, "notes": ["A separate search over sites and conformers found no product of this equation alone that lies more than 0.05 eV below this path's.", "HSE06-D3(BJ)'s exact exchange is on VASP's coarser grid (PRECFOCK = Fast). "], "states": {"about": "All of these are r²SCAN+rVV10's, unless a key names another method. An atom's number is its place in the cell, and a bonded neighbour is any atom within about 1.3 times the sum of the covalent radii, which at a saddle can be a mere contact. Energies count from the surface before the step, with any arriving gas far away. An imaginary wavenumber is from DFT's curvature along a direction that the optimiser's model gave, so its size is roughly a lower limit. A slab's gap and edges are those of the whole thin slab at its k-points, surface states and underside included, so they aren't the material's own. Where a molecule has no bound empty level, its LUMO is a state of its box. The dipole is the whole cell's, and is positive where its positive end is on top. Bader's charges are from VASP's smooth valence density, in basins that critic2 found, and in tests lay up to 0.23 e from those of our DFT code (about 6% of Si's, and 10% of H's). ", "in_order": [{"state": "the surface before the step", "is": "a minimum", "energy_eV": 0.0, "lengths_Å": {"H118–N130": 3.16, "Zr119–O115": 4.11, "O115–H118": 0.96, "Hf100–N130": 2.33, "Zr119–N130": 2.23}, "bonded_neighbours_Å": {"Hf100": "O105 2.01, O89 2.09, O115 2.16, O104 2.18, O87 2.19, O82 2.34, N130 2.33", "O115": "H118 0.96, Hf95 2.14, Hf100 2.16", "H118": "O115 0.96", "Zr119": "O106 2.01, O114 2.05, O104 2.07, N121 2.05, N130 2.23", "N130": "C129 1.46, C131 1.47, Zr119 2.23, Hf100 2.33"}, "bader_charges_e": {"Hf100": 2.64, "O115": -1.3, "H118": 0.64, "Zr119": 2.5, "N130": -1.29}, "gap_eV": {"r²SCAN+rVV10": 3.49, "HSE06-D3(BJ)": 4.51}, "band_edges_from_the_vacuum_eV": {"r²SCAN+rVV10": {"highest_filled": -5.07, "lowest_empty": -1.59}, "HSE06-D3(BJ)": {"highest_filled": -5.7, "lowest_empty": -1.18}}, "dipole_e_Å": 0.42}, {"state": "the path's start", "is": "a minimum", "energy_eV": 0.29, "lengths_Å": {"H118–N130": 3.35, "Zr119–O115": 2.16, "O115–H118": 0.96, "Hf100–N130": 5.04, "Zr119–N130": 2.09}, "other_bonds_since_the_reactants": "Hf95–O115 parted"}, {"state": "the saddle", "is": "a saddle", "energy_eV": 0.81, "lengths_Å": {"H118–N130": 1.53, "Zr119–O115": 2.14, "O115–H118": 1.09, "Hf100–N130": 4.47, "Zr119–N130": 2.23}, "angles_deg": {"O115–H118–N130": 143, "Hf100–N130–H118": 24, "Zr119–N130–H118": 68, "H118–O115–Zr119": 78, "N130–Zr119–O115": 70}, "imaginary_wavenumber_per_cm": 386, "bonded_neighbours_Å": {"Hf100": "O89 1.98, O105 2.02, O115 2.05, O104 2.09, O87 2.16, O82 2.33", "O115": "H118 1.09, Hf100 2.05, Zr119 2.14", "H118": "O115 1.09, Zr119 2.19", "Zr119": "N121 2.05, N130 2.23, O114 2.09, O104 2.11, O115 2.14, O106 2.27, H118 2.19", "N130": "C129 1.46, C131 1.46, Zr119 2.23"}, "bader_charges_e": {"Hf100": 2.61, "O115": -1.33, "H118": 0.6, "Zr119": 2.54, "N130": -1.29}, "gap_eV": {"r²SCAN+rVV10": 2.79, "HSE06-D3(BJ)": 3.73}, "dipole_e_Å": 0.02, "other_bonds_since_the_reactants": "Hf95–O115 parted"}, {"state": "the path's end", "is": "a minimum", "energy_eV": -0.33, "lengths_Å": {"H118–N130": 1.02, "Zr119–O115": 1.97, "O115–H118": 3.33, "Hf100–N130": 4.95, "Zr119–N130": 2.43}, "bonded_neighbours_Å": {"Hf100": "O89 1.99, O115 2.01, O105 2.03, O104 2.08, O87 2.21, O82 2.38", "O115": "Zr119 1.97, Hf100 2.01", "H118": "N130 1.02", "Zr119": "O115 1.97, O114 2.13, O104 2.14, O106 2.20, N121 2.08, N130 2.43", "N130": "H118 1.02, C131 1.47, C129 1.47, Zr119 2.43"}, "bader_charges_e": {"Hf100": 2.58, "O115": -1.25, "H118": 0.42, "Zr119": 2.54, "N130": -1.18}, "gap_eV": {"r²SCAN+rVV10": 2.97, "HSE06-D3(BJ)": 3.95}, "dipole_e_Å": 0.45, "other_bonds_since_the_reactants": "Hf95–O115 parted"}, {"state": "the surface after the step", "is": "a minimum", "lengths_Å": {"Zr119–O115": 1.95}, "bonded_neighbours_Å": {"Hf100": "O89 1.99, O105 2.01, O115 2.02, O104 2.12, O87 2.20, O82 2.36", "O115": "Zr119 1.95, Hf100 2.02", "Zr119": "O115 1.95, O114 2.11, O104 2.11, O106 2.12, N121 2.05"}, "bader_charges_e": {"Hf100": 2.58, "O115": -1.24, "Zr119": 2.51}, "gap_eV": {"r²SCAN+rVV10": 2.93, "HSE06-D3(BJ)": 3.92}, "band_edges_from_the_vacuum_eV": {"r²SCAN+rVV10": {"highest_filled": -5.22, "lowest_empty": -2.29}, "HSE06-D3(BJ)": {"highest_filled": -5.84, "lowest_empty": -1.91}}, "dipole_e_Å": 0.01, "other_bonds_since_the_reactants": "Hf95–O115 parted"}, {"state": "the leaving gas", "is": "a molecule of C₂H₇N", "lengths_Å": {"H118–N130": 1.01}, "bonded_neighbours_Å": {"H118": "N130 1.01", "N130": "H118 1.01, C131 1.45, C129 1.45"}, "bader_charges_e": {"H118": 0.4, "N130": -1.14}, "homo_lumo_gap_eV": {"r²SCAN+rVV10": 5.13, "HSE06-D3(BJ)": 5.61}}]}, "structures": {"about": "Positions in Å of the reacting groups and the atoms that hold them, with the vacuum along +z. The slab is periodic in its plane, so two bonded atoms may be printed a cell apart. The minima and saddles are r²SCAN+rVV10's.", "the path's start": "O82 7.84 6.49 14.17; O87 8.23 3.95 14.64; O89 10.11 6.98 15.21; Hf100 9.01 5.49 15.88; O104 10.56 4.20 16.25; O105 7.36 6.36 16.67; O106 12.53 6.45 16.74; O114 13.07 3.92 16.95; O115 9.64 5.77 17.91; H118 9.09 6.24 18.54; Zr119 11.58 4.84 18.12; N121 11.14 3.04 19.02; C129 12.21 7.43 19.77; N130 12.21 5.98 19.75; C131 12.51 5.48 21.07; H132 11.88 7.85 18.81; H133 11.55 7.82 20.55; H134 13.22 7.84 19.98; H135 12.50 4.39 21.09; H136 13.51 5.81 21.41; H137 11.78 5.83 21.82", "the saddle": "O82 7.84 6.51 14.17; O87 8.22 3.97 14.66; O89 10.13 6.96 15.18; Hf100 8.99 5.53 15.94; O104 10.50 4.13 16.29; O105 7.28 6.33 16.64; O106 12.58 6.45 16.77; O114 13.04 3.92 16.92; O115 9.68 5.97 17.82; H118 10.04 6.27 18.80; Zr119 11.51 4.86 18.00; N121 11.15 3.13 19.04; C129 11.70 7.64 19.75; N130 11.27 6.25 19.72; C131 11.09 5.75 21.08; H132 11.70 8.07 18.75; H133 11.03 8.25 20.38; H134 12.72 7.75 20.16; H135 10.70 4.73 21.07; H136 12.04 5.75 21.64; H137 10.39 6.39 21.65", "the path's end": "O82 7.84 6.52 14.17; O87 8.22 3.96 14.66; O89 10.14 6.95 15.17; Hf100 9.02 5.54 15.99; O104 10.48 4.09 16.31; O105 7.26 6.31 16.64; O106 12.62 6.49 16.78; O114 12.97 3.96 16.93; O115 9.76 6.04 17.79; H118 11.63 6.06 20.54; Zr119 11.45 5.05 17.95; N121 11.34 3.65 19.49; C129 11.52 7.93 19.72; N130 12.06 6.56 19.76; C131 13.51 6.53 19.96; H132 10.44 7.88 19.58; H133 11.75 8.47 20.64; H134 11.96 8.46 18.88; H135 13.85 5.49 20.03; H136 14.00 7.00 19.11; H137 13.81 7.06 20.88"}, "notes_on_the_results": {"doubts": ["The step draws O106 and O115, which are to hold Zr119, from 5.5 to 3.0 Å apart. Its energies include any strain of that, and may be far lower at a closer pair."]}, "run_times": ["search for the lowest product with the learned potential PET-MAD and D3(BJ), 3 runs (137 to 157 atoms): 640 to 1,251 s each on 16 vCPUs (AMD EPYC, Intel Xeon).", "first guesses at the step's saddles with the learned potential PET-MAD and D3(BJ), 3 runs (137 to 157 atoms): 705 to 1,068 s each on 16 vCPUs (AMD EPYC, Intel Xeon).", "relaxations with a learned potential, and not DFT, 3 runs (127 to 147 atoms): 19 to 66 s each on one shared H100.", "checks of the proposed structures with the learned potential PET-MAD and D3(BJ), 4 runs (137 to 157 atoms): 110 to 282 s each on 8 vCPUs (AMD EPYC, Intel Xeon).", "r²SCAN+rVV10 relaxation in VASP, with the learned potential PET-MAD choosing the steps, 17 runs (120 to 147 atoms): 375 to 1,769 s each on 32 vCPUs (AMD EPYC, Intel Xeon).", "r²SCAN+rVV10 single point in VASP, after a rough start in RPBE, 20 runs (120 to 147 atoms): 226 to 588 s each on 32 vCPUs (AMD EPYC, Intel Xeon).", "r²SCAN+rVV10 relaxation of a molecule in VASP, with the learned potential PET-MAD choosing the steps, 5 runs (10 to 37 atoms): 121 to 2,832 s each on 8 vCPUs (AMD EPYC, Intel Xeon).", "r²SCAN+rVV10 single point of a molecule in VASP, after a rough start in RPBE, 3 runs (10 to 37 atoms): 114 to 301 s each on 8 vCPUs (AMD EPYC, Intel Xeon).", "relaxations with the learned potential PET-MAD and D3(BJ), 2 runs (137 to 147 atoms): 192 to 422 s each on 16 vCPUs (AMD EPYC).", "search for the step's paths with the learned potential PET-MAD and D3(BJ) (137 atoms): 6,251 s on 16 vCPUs (AMD EPYC).", "searches for saddles and their ends with a learned potential, and not DFT, 3 runs (137 atoms): 32 to 265 s each on one shared H100.", "turning groups about their bonds, with no energies: 4 s on 4 vCPUs (Intel Xeon).", "r²SCAN+rVV10 search for saddles and their ends in VASP, with the learned potential PET-MAD choosing the steps (137 atoms): 22,433 s on 32 vCPUs (Intel Xeon).", "rev-vdW-DF2 single point of a molecule in VASP, after a rough start in RPBE (10 atoms): 65 s on 8 vCPUs (AMD EPYC).", "RPBE single point of a molecule in VASP, after a rough start in RPBE (10 atoms): 23 s on 8 vCPUs (AMD EPYC).", "HSE06-D3(BJ) single point of a molecule in VASP, after a rough start in RPBE (10 atoms): 37 s on 8 vCPUs (AMD EPYC).", "rev-vdW-DF2 single point in VASP, after a rough start in RPBE, 4 runs (127 to 137 atoms): 318 to 440 s each on 16 vCPUs (AMD EPYC).", "RPBE single point in VASP, after a rough start in RPBE, 4 runs (127 to 137 atoms): 247 to 536 s each on 16 vCPUs (AMD EPYC, Intel Xeon).", "HSE06-D3(BJ) single point in VASP, after a rough start in RPBE, 4 runs (127 to 137 atoms): 1,176 to 4,555 s each on 32 vCPUs (AMD EPYC, Intel Xeon).", "r²SCAN+rVV10 force constants by finite differences in VASP, 4 runs (127 to 137 atoms): 4,896 to 13,457 s each on 32 vCPUs (AMD EPYC, Intel Xeon).", "r²SCAN+rVV10 force constants by finite differences in VASP (10 atoms): 1,671 s on 8 vCPUs (AMD EPYC)."]}